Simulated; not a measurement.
{"material": "amorphous SiO₂/largely crystalline HfO₂ with an oxide layer of 75% Sn and 25% W", "family": "dipole layers between amorphous silica and largely crystalline hafnia", "design": {"dopant": "Sn", "codopant": "W", "share": 25}, "added_cations_1e14_per_cm2": {"Sn": 5.44, "W": 1.81}, "method": "Learned potentials made this structure. NEP89 quenched the two films, and PET-MAD relaxed them, and then, with every mass set to 25 u, melted the middle of the stack at 5000 K, held it at 3200 K for 4.5 ps, cooled it to 1400 K in 9 ps and then to 100 K, and relaxed it. r²SCAN at 500 eV (PAW, Γ point, dipole correction) then relaxed it for up to 12 steps, towards 0.12 eV/Å. Atoms tagged 0 stayed where the potentials put them, and those tagged 2 moved as one body. The undoped stacks' and crystalline oxides' values were calculated beforehand in the DFT code, with the same PAW files. A threshold shift is the vacuum step of a blank, which is the same stack with a layer of HfO₂, less this stack's.", "check_against_measurements": "This method missed its check: for six elements, differences between mean shifts were 0.32 V off, where 0.25 was allowed and predicting no change gives 0.44. That supports a large change's direction, and not its size. The other quantities are unchecked. No measured shift was compared for Sn. No measured shift was compared for W.", "limits": "There is no silicon channel, gate metal or fixed charge, and the layer was put at the interface by hand. The potentials have no explicit long-range electrostatics. PET-MAD's energies favour large dipoles more than r²SCAN's do, so it probably exaggerates differences between layers. The slab's free faces can set its gap. The melt's height is fixed by an assumed volume for each oxide, which the added thickness mostly repeats.", "note": "This is one small glass. Its step scatters from glass to glass by 0.6 to 1.2 V, depending on the layer, so only the mean of many is a prediction. A state's shares are as the DFT code divides it among the atoms, and another division would give other shares.", "zero_of_the_shifts": "The blank only adds HfO₂ to HfO₂, which should shift nothing, yet its vacuum step lies 0.26 ± 0.05 V from that of the stack with no layer, for an unknown cause. So the zero of these shifts is unsure by about that much, and those from the blank were mostly more negative than the measured ones. This layer's mean shift is negative from the blank and positive from the stack with no layer, so the calculation doesn't show which way it moves a threshold.", "threshold_shift_of_all_cells_V": {"mean": -0.111, "standard_error": 0.076, "cells": 116, "mean_from_the_stack_with_no_layer": 0.153}, "r2SCAN": {"vacuum_step_hafnia_less_silica_eV": -0.837, "slab_gap_eV": 2.806, "highest_filled_state_shares": {"O": 0.96, "Si": 0.0, "Hf": 0.03, "Sn": 0.01, "W": 0.0}, "lowest_empty_state_shares": {"O": 0.58, "Si": 0.02, "Hf": 0.03, "Sn": 0.34, "W": 0.03}, "threshold_shift_V": -0.552, "largest_force_left_eV_per_angstrom": 0.081, "dopants": {"Sn": {"effective_coordination_number": 5.13, "oxygen_bond_angstrom": 2.052, "share_of_its_oxygens_on_Si": 0.08, "share_of_its_oxygens_on_Hf": 0.67}, "W": {"effective_coordination_number": 3.9, "oxygen_bond_angstrom": 1.772, "share_of_its_oxygens_on_Si": 0.0, "share_of_its_oxygens_on_Hf": 0.38}}, "Si_O_Si_bridges": 47, "oxygens_on_one_Si": 2, "O_O_bonds": 0}, "structure_from_the_learned_potentials": {"cell_angstrom": [10.5, 10.5, 30.0], "elements": "O O O Si O O Si Si O O O O O O Si O O Si Si O O O Si O O Si Si Si Si O O O Si Si O O O O O O O O O Si O Si O O O O O O Si Si Si O Si O Si O Si O O Si O Si Si O O O O O O O Hf O O O Hf O O O Hf O O O O Hf Hf Hf O Hf Hf Hf O Hf Hf O Hf O Hf Hf O O O Hf Hf O O O O O Hf O O O Hf O O O Hf Hf O Hf O Hf Hf O O O O O O O O O Hf O O O O O O O Sn O O O O O Sn O O O O O O O W O Sn Sn O O W Sn O Sn O O", "tags": "00101011101100111000011000001111010101111000110011001100011111110000110021212221121112122211212111211121221221111212221222212111111222112222121211111111111111111111111111", "positions_angstrom": [[1.993, 1.491, 8.983], [4.124, 2.274, 7.586], [2.53, 4.642, 16.53], [9.264, 4.665, 6.062], [8.876, 9.083, 10.288], [5.684, 2.677, 5.555], [4.677, 10.167, 9.635], [3.738, 3.851, 11.27], [8.071, 1.004, 10.299], [8.797, 4.752, 7.617], [7.404, 8.504, 12.344], [0.955, 5.694, 9.744], [2.145, 7.383, 8.046], [10.11, 0.345, 8.739], [6.316, 5.222, 10.738], [10.142, 8.217, 12.44], [3.66, 3.512, 9.715], [0.971, 0.713, 7.976], [4.201, 2.12, 5.98], [4.209, 0.537, 5.618], [8.827, 8.846, 6.072], [4.345, 2.644, 12.129], [8.686, 10.369, 9.32], [0.707, 1.694, 6.693], [6.186, 9.282, 6.051], [2.077, 8.446, 6.814], [9.853, 7.606, 6.381], [4.667, 9.713, 6.439], [5.196, 1.317, 11.86], [1.926, 0.911, 12.499], [7.44, 4.611, 11.743], [6.517, 6.796, 10.63], [0.854, 7.152, 9.011], [8.864, 3.916, 11.413], [7.365, 2.613, 7.686], [4.825, 5.038, 11.341], [4.688, 10.034, 8.028], [3.174, 10.023, 10.308], [1.573, 6.499, 12.18], [0.97, 8.225, 10.226], [6.674, 1.328, 12.489], [10.065, 7.369, 8.008], [2.804, 2.816, 5.408], [7.881, 3.848, 8.603], [5.21, 1.095, 10.237], [8.188, 1.234, 11.906], [1.689, 9.894, 7.418], [1.978, 3.761, 7.684], [10.124, 4.814, 11.803], [4.933, 7.822, 12.605], [3.549, 8.567, 6.138], [7.71, 10.076, 8.075], [2.882, 10.269, 11.89], [1.09, 5.233, 11.315], [2.926, 2.761, 8.553], [8.186, 3.61, 5.389], [1.425, 3.113, 6.299], [5.652, 9.09, 10.327], [8.858, 9.028, 11.921], [8.999, 0.013, 12.556], [6.084, 8.07, 11.506], [8.98, 2.567, 12.276], [6.581, 4.579, 9.262], [1.112, 7.981, 11.824], [9.304, 6.249, 5.645], [7.235, 2.443, 6.063], [7.643, 9.903, 6.464], [7.726, 0.898, 5.773], [8.887, 3.532, 9.834], [2.208, 4.135, 11.673], [0.268, 4.088, 5.728], [0.856, 7.983, 5.83], [8.301, 4.864, 24.559], [6.843, 1.32, 20.886], [1.757, 3.111, 24.183], [3.974, 8.431, 17.602], [8.298, 1.365, 24.554], [0.285, 10.113, 22.797], [9.672, 8.362, 23.084], [4.01, 6.032, 18.636], [4.381, 0.047, 12.53], [0.283, 3.114, 22.795], [0.099, 4.952, 19.186], [9.418, 1.391, 20.941], [6.881, 8.353, 20.78], [3.008, 10.119, 22.599], [1.475, 6.685, 18.624], [1.757, 10.112, 24.185], [1.758, 6.611, 24.178], [7.008, 6.612, 24.186], [4.088, 4.887, 20.976], [2.848, 6.507, 20.358], [4.423, 8.364, 23.081], [2.639, 10.133, 20.539], [3.052, 8.364, 24.551], [5.495, 1.363, 19.35], [7.988, 10.072, 20.526], [0.324, 9.992, 14.834], [7.004, 3.112, 24.183], [3.972, 10.464, 19.085], [8.029, 3.026, 20.568], [0.107, 1.359, 19.157], [0.608, 1.363, 24.611], [10.105, 4.498, 17.09], [3.052, 4.862, 24.549], [9.671, 1.362, 23.083], [0.095, 8.361, 19.224], [5.86, 8.366, 24.611], [5.533, 3.111, 22.793], [1.484, 3.113, 18.717], [1.626, 1.375, 20.572], [7.087, 2.51, 18.699], [2.905, 3.182, 20.395], [3.01, 6.614, 22.595], [2.269, 8.889, 12.495], [5.536, 6.614, 22.797], [4.419, 1.362, 23.083], [0.61, 4.865, 24.609], [9.379, 4.899, 20.965], [8.259, 10.113, 22.6], [7.006, 10.112, 24.183], [9.669, 4.863, 23.084], [8.302, 8.362, 24.557], [5.736, 4.805, 18.688], [0.61, 8.36, 24.61], [7.953, 6.613, 20.479], [2.927, 6.484, 16.872], [2.266, 1.352, 16.461], [4.187, 6.921, 15.37], [1.481, 10.072, 18.609], [6.894, 4.746, 20.349], [8.258, 6.612, 22.601], [0.286, 6.612, 22.789], [5.859, 4.862, 24.608], [4.155, 1.456, 20.99], [1.604, 4.884, 20.561], [4.422, 4.862, 23.079], [5.857, 1.362, 24.61], [3.004, 3.108, 22.596], [3.05, 1.364, 24.559], [9.466, 10.143, 19.15], [8.255, 3.116, 22.599], [9.388, 8.346, 20.943], [5.538, 10.114, 22.79], [8.45, 3.175, 17.206], [10.052, 1.828, 17.172], [7.511, 1.901, 15.815], [3.168, 9.882, 15.136], [6.509, 6.767, 18.867], [6.969, 4.54, 17.183], [3.132, 10.242, 17.247], [9.087, 7.608, 14.805], [4.916, 1.979, 14.589], [6.011, 9.801, 14.924], [6.556, 10.069, 18.952], [1.611, 8.353, 20.619], [4.439, 3.138, 19.001], [4.13, 8.278, 20.737], [10.43, 8.355, 15.551], [9.982, 8.553, 17.241], [4.502, 8.532, 14.376], [1.167, 3.197, 16.603], [0.932, 2.722, 14.678], [9.452, 3.197, 19.175], [5.959, 1.029, 15.547], [1.677, 0.93, 14.498], [9.407, 6.625, 19.073], [5.427, 8.412, 19.167], [1.409, 7.325, 15.683], [5.067, 0.93, 17.108]]}, "structure_after_r2SCAN": {"cell_angstrom": [10.5, 10.5, 30.0], "elements": "O O O Si O O Si Si O O O O O O Si O O Si Si O O O Si O O Si Si Si Si O O O Si Si O O O O O O O O O Si O Si O O O O O O Si Si Si O Si O Si O Si O O Si O Si Si O O O O O O O Hf O O O Hf O O O Hf O O O O Hf Hf Hf O Hf Hf Hf O Hf Hf O Hf O Hf Hf O O O Hf Hf O O O O O Hf O O O Hf O O O Hf Hf O Hf O Hf Hf O O O O O O O O O Hf O O O O O O O Sn O O O O O Sn O O O O O O O W O Sn Sn O O W Sn O Sn O O", "tags": "00101011101100111000011000001111010101111000110011001100011111110000110021212221121112122211212111211121221221111212221222212111111222112222121211111111111111111111111111", "positions_angstrom": [[1.993, 1.491, 8.983], [4.124, 2.274, 7.586], [2.284, 4.66, 16.461], [9.264, 4.665, 6.062], [8.857, 9.086, 10.283], [5.684, 2.677, 5.555], [4.646, 10.17, 9.633], [3.715, 3.871, 11.261], [8.04, 1.008, 10.288], [8.797, 4.752, 7.617], [7.372, 8.483, 12.338], [0.927, 5.697, 9.748], [2.145, 7.383, 8.046], [10.11, 0.345, 8.739], [6.295, 5.238, 10.719], [10.112, 8.234, 12.439], [3.647, 3.529, 9.708], [0.971, 0.713, 7.976], [4.201, 2.12, 5.98], [4.209, 0.537, 5.618], [8.827, 8.846, 6.072], [4.303, 2.658, 12.116], [8.68, 10.376, 9.319], [0.707, 1.694, 6.693], [6.186, 9.282, 6.051], [2.077, 8.446, 6.814], [9.853, 7.606, 6.381], [4.667, 9.713, 6.439], [5.132, 1.323, 11.845], [1.825, 0.894, 12.46], [7.418, 4.635, 11.725], [6.465, 6.813, 10.613], [0.854, 7.152, 9.011], [8.831, 3.914, 11.416], [7.365, 2.613, 7.686], [4.809, 5.046, 11.325], [4.688, 10.034, 8.028], [3.137, 10.017, 10.286], [1.521, 6.5, 12.186], [0.953, 8.223, 10.225], [6.609, 1.319, 12.476], [10.065, 7.369, 8.008], [2.804, 2.816, 5.408], [7.881, 3.848, 8.603], [5.156, 1.108, 10.222], [8.125, 1.231, 11.897], [1.689, 9.894, 7.418], [1.978, 3.761, 7.684], [10.095, 4.803, 11.81], [4.886, 7.833, 12.615], [3.549, 8.567, 6.138], [7.71, 10.076, 8.075], [2.815, 10.275, 11.861], [1.055, 5.23, 11.319], [2.926, 2.761, 8.553], [8.186, 3.61, 5.389], [1.425, 3.113, 6.299], [5.623, 9.113, 10.349], [8.814, 9.026, 11.913], [8.932, 0.011, 12.544], [6.038, 8.073, 11.517], [8.908, 2.566, 12.28], [6.581, 4.59, 9.248], [1.076, 7.982, 11.824], [9.304, 6.249, 5.645], [7.235, 2.443, 6.063], [7.643, 9.903, 6.464], [7.726, 0.898, 5.773], [8.874, 3.525, 9.837], [2.186, 4.147, 11.664], [0.268, 4.088, 5.728], [0.856, 7.983, 5.83], [8.031, 4.911, 24.507], [6.589, 1.364, 20.832], [1.486, 3.158, 24.131], [3.777, 8.462, 17.552], [8.028, 1.411, 24.502], [0.015, 10.159, 22.745], [9.401, 8.408, 23.032], [3.763, 6.046, 18.576], [4.302, 0.067, 12.508], [0.013, 3.16, 22.744], [-0.15, 4.995, 19.119], [9.162, 1.445, 20.874], [6.621, 8.396, 20.732], [2.738, 10.166, 22.548], [1.235, 6.724, 18.55], [1.487, 10.159, 24.133], [1.487, 6.657, 24.126], [6.738, 6.658, 24.134], [3.83, 4.931, 20.919], [2.602, 6.539, 20.302], [4.153, 8.411, 23.029], [2.382, 10.166, 20.496], [2.781, 8.411, 24.499], [5.241, 1.408, 19.307], [7.738, 10.114, 20.48], [0.143, 10.01, 14.763], [6.734, 3.158, 24.131], [3.717, 10.51, 19.041], [7.775, 3.071, 20.522], [-0.144, 1.396, 19.104], [0.338, 1.41, 24.559], [9.884, 4.526, 17.029], [2.781, 4.908, 24.497], [9.401, 1.409, 23.032], [-0.16, 8.397, 19.155], [5.59, 8.412, 24.559], [5.263, 3.158, 22.741], [1.244, 3.134, 18.655], [1.363, 1.4, 20.512], [6.822, 2.577, 18.646], [2.654, 3.219, 20.341], [2.74, 6.66, 22.543], [2.246, 8.884, 12.483], [5.266, 6.66, 22.745], [4.148, 1.408, 23.031], [0.34, 4.912, 24.557], [9.128, 4.938, 20.9], [7.989, 10.159, 22.548], [6.736, 10.159, 24.131], [9.399, 4.909, 23.032], [8.031, 8.409, 24.505], [5.503, 4.831, 18.636], [0.34, 8.406, 24.558], [7.707, 6.655, 20.432], [2.69, 6.487, 16.824], [2.059, 1.37, 16.418], [3.968, 6.928, 15.33], [1.239, 10.095, 18.532], [6.646, 4.786, 20.296], [7.988, 6.659, 22.549], [0.016, 6.658, 22.737], [5.589, 4.909, 24.556], [3.895, 1.5, 20.936], [1.352, 4.922, 20.485], [4.152, 4.909, 23.027], [5.587, 1.408, 24.558], [2.734, 3.154, 22.544], [2.78, 1.41, 24.507], [9.22, 10.182, 19.099], [7.985, 3.162, 22.547], [9.126, 8.384, 20.879], [5.267, 10.16, 22.738], [8.214, 3.229, 17.158], [9.817, 1.871, 17.108], [7.293, 1.926, 15.782], [3.003, 9.896, 15.099], [6.256, 6.801, 18.832], [6.754, 4.601, 17.128], [2.9, 10.254, 17.211], [8.912, 7.583, 14.721], [4.697, 1.949, 14.552], [5.853, 9.799, 14.923], [6.306, 10.105, 18.907], [1.35, 8.392, 20.548], [4.191, 3.183, 18.958], [3.875, 8.322, 20.68], [10.211, 8.379, 15.494], [9.713, 8.596, 17.167], [4.347, 8.538, 14.363], [0.933, 3.208, 16.541], [0.757, 2.719, 14.605], [9.188, 3.239, 19.103], [5.75, 1.036, 15.531], [1.518, 0.932, 14.452], [9.156, 6.663, 19.01], [5.186, 8.448, 19.129], [1.196, 7.373, 15.655], [4.838, 0.962, 17.075]]}, "run_times": ["melt and quench of 2 cells with the learned potential PET-MAD, 64 runs (170 atoms): 2,104 to 5,144 s each on 4 vCPUs (AMD EPYC, Intel Xeon).", "r²SCAN relaxation, 128 runs (170 atoms): 124 to 938 s each on 16 vCPUs (AMD EPYC, Intel Xeon).", "HSE06 single point, 3 runs (170 atoms): 432 to 1,078 s each on 16 vCPUs (AMD EPYC, Intel Xeon)."]}